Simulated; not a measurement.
{"material": "amorphous Hf₀.₈Mg₀.₂O₁.₈ on 4H-SiC", "family": "amorphous insulators on GaN and silicon carbide", "design": {"channel": "4H-SiC", "host": "Hf", "guest": "Mg", "share": 0.2, "nitrogen": 0}, "what": "one cell of amorphous Hf₀.₈Mg₀.₂O₁.₈", "formula": "Hf28Mg7O63", "method": "Quenched from the melt with the learned potential PET-MAD, which also gave the vibrations, and relaxed with its cell in r²SCAN (our DFT code). The gap with vibrations is from one snapshot, so its difference from the gap at rest is noisy. A gap is at Γ. It passes over one filled level for every 20 anions, and up to as many empty ones that are spread over fewer than ten atoms. The optical permittivity is from r²SCAN in VASP.", "check_against_measurements": {"summary": "Barriers for holes were compared with 18 photoemission values from three groups, mostly of simple oxides on GaN. A change of insulator within one group's values was 0.63 eV off, against 1.03 eV for predicting no change, but among the metal oxides alone it was hardly better than predicting no change. Barriers for electrons failed the same check (1.6 eV off, no better than no change), and oxynitrides, the interface's own dipole and the other properties are unchecked.", "properties": {"barrier for holes": {"bar": "missed, with an error in a change of 0.63 eV, where 0.5 was allowed and predicting no change gives 1.03", "least_change_taken_as_resolved": "0.65 eV"}}, "failed": {"barrier for electrons": "an error in a change of 1.63 eV, against a bar of 0.50 and 1.60 for predicting no change"}}, "known_limit": "Against 12 measured cases on GaN and SiC, ten of this method's conduction edges were within about 0.8 eV, as often high as low. MgO's was about 3 eV too low, and that of an oxide of Al and Ti 1.5 eV too high. So a change in the barrier for electrons between insulators was no better than predicting none.", "caveats": ["By our own rule, a cell is partly crystallised if its cations' strongest Bragg peak is over half a perfect crystal's. Glassy ones have 0.15 to 0.4 of it, and some lie between.", "The hybrid's gaps of these glasses can miss those of real films by about 2 eV either way. Silica's is 9.9 eV against a measured 8.9 (Afanas'ev and Stesmans, 2000), and MgO's barriers on GaN are 2.3 eV for holes and 0.1 for electrons, against a measured 1.2 and 2.8 (Supardan and colleagues, 2019)."], "quench_ps": 13.8, "partly_crystallised": true, "density_g_cm3": 8.116, "optical_permittivity_zz": 3.843, "gap_ev": {"r2scan": 4.662, "hse06": 5.754, "dielectric_dependent_pbe0": 6.606, "dielectric_dependent_pbe0_with_vibrations": 6.372}, "cations": {"Hf": {"anions_around": 6.214, "median_bond_angstrom": 2.098}, "Mg": {"anions_around": 4.857, "median_bond_angstrom": 2.056}}, "largest_force_left_ev_angstrom": 0.055, "structure_from_learned_potential": {"lattice_angstrom": [[10.836, 0.0, 0.0], [0.0, 10.836, 0.0], [0.0, 0.0, 10.836]], "sites_fractional": [["O", 0.5583, 0.9305, 0.0077], ["Hf", 0.0484, 0.4892, 0.3937], ["Hf", 0.182, 0.4333, 0.1183], ["O", 0.9139, 0.8925, 0.2337], ["Hf", 0.2405, 0.5424, 0.6616], ["Hf", 0.8796, 0.8051, 0.8521], ["O", 0.6606, 0.1507, 0.8927], ["O", 0.6848, 0.2619, 0.4231], ["Mg", 0.8372, 0.4453, 0.2389], ["O", 0.2077, 0.5036, 0.2999], ["O", 0.223, 0.2505, 0.1724], ["O", 0.4143, 0.9913, 0.8363], ["O", 0.8818, 0.7432, 0.5744], ["O", 0.1063, 0.0382, 0.2153], ["Mg", 0.8774, 0.9749, 0.4151], ["Hf", 0.1987, 0.157, 0.002], ["O", 0.3603, 0.2217, 0.9278], ["O", 0.2295, 0.6061, 0.073], ["O", 0.8589, 0.4522, 0.4367], ["Hf", 0.5514, 0.8039, 0.8654], ["O", 0.1852, 0.8336, 0.1798], ["Hf", 0.5386, 0.2414, 0.5482], ["O", 0.7229, 0.7504, 0.9559], ["O", 0.1264, 0.3567, 0.9569], ["O", 0.4471, 0.2543, 0.3804], ["O", 0.2135, 0.1323, 0.3863], ["O", 0.8809, 0.1547, 0.3366], ["O", 0.578, 0.0634, 0.6194], ["O", 0.3941, 0.7459, 0.9458], ["Hf", 0.0109, 0.9457, 0.0821], ["O", 0.9198, 0.3826, 0.6617], ["Hf", 0.6942, 0.1609, 0.2651], ["O", 0.3441, 0.0469, 0.0945], ["Hf", 0.7345, 0.5461, 0.9371], ["O", 0.7267, 0.32, 0.1687], ["O", 0.7943, 0.5611, 0.1086], ["O", 0.187, 0.7521, 0.4123], ["Hf", 0.0809, 0.7875, 0.5859], ["Hf", 0.2617, 0.6806, 0.2502], ["O", 0.9661, 0.7624, 0.0258], ["O", 0.7084, 0.2611, 0.6492], ["Hf", 0.1806, 0.9334, 0.3539], ["Hf", 0.8484, 0.2672, 0.516], ["O", 0.3729, 0.4341, 0.1048], ["Hf", 0.8639, 0.7198, 0.1796], ["Mg", 0.3006, 0.8743, 0.0348], ["O", 0.757, 0.0812, 0.1179], ["Hf", 0.5382, 0.3918, 0.1772], ["O", 0.8541, 0.6136, 0.7964], ["O", 0.1578, 0.9712, 0.9596], ["Hf", 0.5212, 0.5504, 0.491], ["Mg", 0.1339, 0.9906, 0.7775], ["O", 0.2303, 0.9354, 0.6289], ["O", 0.1445, 0.1685, 0.8114], ["O", 0.542, 0.739, 0.4605], ["O", 0.9988, 0.1579, 0.0581], ["Hf", 0.3825, 0.1213, 0.2743], ["Hf", 0.4053, 0.9832, 0.6587], ["O", 0.7358, 0.8902, 0.7465], ["Mg", 0.3096, 0.2912, 0.7734], ["O", 0.4294, 0.7342, 0.2247], ["O", 0.5187, 0.2075, 0.1451], ["Mg", 0.2078, 0.2321, 0.5382], ["O", 0.3637, 0.1785, 0.6292], ["Hf", 0.5522, 0.8464, 0.3125], ["O", 0.8693, 0.9633, 0.9556], ["Hf", 0.8629, 0.5594, 0.613], ["Hf", 0.4125, 0.5601, 0.9561], ["O", 0.5029, 0.4062, 0.6043], ["Hf", 0.7435, 0.0923, 0.7196], ["Hf", 0.0602, 0.2056, 0.2789], ["Hf", 0.6846, 0.7968, 0.5798], ["O", 0.5634, 0.495, 0.3239], ["O", 0.3413, 0.5695, 0.517], ["O", 0.5681, 0.6159, 0.8494], ["O", 0.0401, 0.9343, 0.471], ["Hf", 0.0177, 0.3124, 0.8056], ["O", 0.0547, 0.3009, 0.4484], ["O", 0.0089, 0.871, 0.7416], ["Hf", 0.4958, 0.1032, 0.9776], ["O", 0.8953, 0.1704, 0.817], ["O", 0.5151, 0.8256, 0.6808], ["O", 0.5609, 0.0341, 0.2874], ["O", 0.8611, 0.0899, 0.5754], ["Hf", 0.8229, 0.2023, 0.9894], ["O", 0.1895, 0.7021, 0.7132], ["O", 0.1691, 0.3633, 0.6749], ["O", 0.3358, 0.4807, 0.8137], ["O", 0.9592, 0.616, 0.2926], ["O", 0.6844, 0.6019, 0.5859], ["O", 0.0132, 0.3825, 0.2181], ["O", 0.7126, 0.9015, 0.4369], ["Mg", 0.7216, 0.914, 0.0671], ["O", 0.3679, 0.951, 0.3623], ["O", 0.0588, 0.5777, 0.5586], ["O", 0.8477, 0.3807, 0.9269], ["O", 0.6921, 0.7929, 0.205], ["O", 0.5789, 0.4682, 0.0156]]}, "structure_after_r2scan": {"lattice_angstrom": [[10.558, 0.176, 0.005], [0.176, 11.121, -0.149], [0.005, -0.149, 10.766]], "sites_fractional": [["O", 0.5551, 0.9225, 0.0209], ["Hf", 0.0488, 0.4854, 0.3871], ["Hf", 0.1814, 0.4327, 0.1153], ["O", 0.8826, 0.9052, 0.2137], ["Hf", 0.243, 0.5376, 0.6627], ["Hf", 0.8847, 0.8047, 0.8507], ["O", 0.6575, 0.1518, 0.8756], ["O", 0.668, 0.2669, 0.4184], ["Mg", 0.8301, 0.4475, 0.2333], ["O", 0.2112, 0.5067, 0.2963], ["O", 0.2206, 0.2498, 0.1743], ["O", 0.4303, 0.9909, 0.8427], ["O", 0.8846, 0.7357, 0.5819], ["O", 0.0842, 0.0313, 0.2314], ["Mg", 0.8703, 0.9781, 0.4071], ["Hf", 0.2056, 0.1565, 0.0004], ["O", 0.3719, 0.2148, 0.936], ["O", 0.2236, 0.6023, 0.0713], ["O", 0.8543, 0.452, 0.4303], ["Hf", 0.5479, 0.8059, 0.8681], ["O", 0.1794, 0.8367, 0.1827], ["Hf", 0.5328, 0.2431, 0.5594], ["O", 0.7265, 0.751, 0.9536], ["O", 0.1283, 0.3519, 0.9547], ["O", 0.4095, 0.2491, 0.4123], ["O", 0.2072, 0.123, 0.3887], ["O", 0.8744, 0.1598, 0.3301], ["O", 0.5826, 0.0609, 0.6116], ["O", 0.3882, 0.7497, 0.9456], ["Hf", 0.0148, 0.9446, 0.0803], ["O", 0.915, 0.3805, 0.6574], ["Hf", 0.6926, 0.1651, 0.2601], ["O", 0.3467, 0.0494, 0.1038], ["Hf", 0.7385, 0.5523, 0.9316], ["O", 0.7303, 0.3184, 0.1564], ["O", 0.8083, 0.5644, 0.102], ["O", 0.1972, 0.7553, 0.4162], ["Hf", 0.0824, 0.7814, 0.5848], ["Hf", 0.2553, 0.6819, 0.2485], ["O", 0.9744, 0.7653, 0.0242], ["O", 0.7089, 0.2562, 0.6484], ["Hf", 0.1794, 0.9346, 0.363], ["Hf", 0.8412, 0.2704, 0.5119], ["O", 0.3725, 0.4314, 0.0934], ["Hf", 0.8684, 0.7202, 0.1769], ["Mg", 0.3108, 0.8803, 0.0479], ["O", 0.7137, 0.092, 0.0904], ["Hf", 0.54, 0.3955, 0.168], ["O", 0.8677, 0.6106, 0.7986], ["O", 0.1644, 0.9756, 0.9606], ["Hf", 0.525, 0.5474, 0.4921], ["Mg", 0.1312, 0.9951, 0.7746], ["O", 0.2351, 0.9373, 0.6262], ["O", 0.15, 0.1678, 0.8131], ["O", 0.5456, 0.7299, 0.4556], ["O", 0.9933, 0.1568, 0.064], ["Hf", 0.3834, 0.1192, 0.2844], ["Hf", 0.4112, 0.9883, 0.6638], ["O", 0.7393, 0.8909, 0.744], ["Mg", 0.3093, 0.2934, 0.7879], ["O", 0.4237, 0.7366, 0.2206], ["O", 0.5101, 0.2172, 0.1675], ["Mg", 0.2314, 0.243, 0.5262], ["O", 0.3676, 0.179, 0.647], ["Hf", 0.5502, 0.8441, 0.317], ["O", 0.8692, 0.9622, 0.955], ["Hf", 0.8684, 0.556, 0.6146], ["Hf", 0.4104, 0.5681, 0.9581], ["O", 0.5031, 0.4104, 0.6076], ["Hf", 0.7493, 0.0857, 0.7109], ["Hf", 0.0592, 0.2059, 0.2747], ["Hf", 0.686, 0.7905, 0.5802], ["O", 0.5616, 0.4899, 0.3205], ["O", 0.3425, 0.5713, 0.518], ["O", 0.5684, 0.6206, 0.8476], ["O", 0.0288, 0.9192, 0.4686], ["Hf", 0.0168, 0.3104, 0.8018], ["O", 0.0609, 0.3049, 0.4419], ["O", 0.0112, 0.8743, 0.7401], ["Hf", 0.5142, 0.0977, 0.9907], ["O", 0.901, 0.1663, 0.812], ["O", 0.5154, 0.8266, 0.6801], ["O", 0.5708, 0.0346, 0.2921], ["O", 0.866, 0.0963, 0.5627], ["Hf", 0.8194, 0.2048, 0.9818], ["O", 0.189, 0.6962, 0.7146], ["O", 0.1719, 0.3632, 0.6772], ["O", 0.3368, 0.481, 0.8194], ["O", 0.9651, 0.6271, 0.2979], ["O", 0.6854, 0.5995, 0.5924], ["O", 0.0102, 0.386, 0.2157], ["O", 0.7129, 0.8922, 0.4402], ["Mg", 0.727, 0.9138, 0.0807], ["O", 0.3747, 0.9502, 0.3653], ["O", 0.0633, 0.5707, 0.5558], ["O", 0.8486, 0.3767, 0.919], ["O", 0.6868, 0.7794, 0.2055], ["O", 0.5834, 0.4807, 0.0159]]}, "run_times": ["r²SCAN and HSE06 on the channel's crystal in our DFT code (8 atoms): 8 s on 16 vCPUs (Intel Xeon).", "melt, quench and vibrations of the glass with PET-MAD, 6 runs (98 atoms): 1,162 to 2,651 s each on 4 vCPUs (AMD EPYC, Intel Xeon).", "r²SCAN relaxation of the glass in our DFT code, 6 runs (98 atoms): 187 to 298 s each on 16 vCPUs (AMD EPYC).", "levels of the glass in our DFT code, once with HSE06 and twice with dielectric-dependent PBE0, 6 runs (98 atoms): 358 to 426 s each on 16 vCPUs (AMD EPYC).", "melt and quench of the insulator on the channel with PET-MAD, 10 runs (278 atoms): 808 to 1,559 s each on 16 vCPUs (AMD EPYC, Intel Xeon).", "r²SCAN relaxation of the stack in our DFT code, 10 runs (374 atoms): 238 to 761 s each on 16 vCPUs (AMD EPYC, Intel Xeon)."]}